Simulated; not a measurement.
{"formula": "Li4FeSnO6", "space_group": "C2", "property": "effective masses", "method": {"name": "r²SCAN+U without spin–orbit coupling or phonons, as the bare bands' conductivity masses, averaged over each edge's carriers at 300 K", "program": "The DFT code and BoltzTraP2 26.3.1"}, "notes": ["A carrier's mass is the harmonic mean over directions.", "The distance to the next band is the least at one k-point, among the states within 0.1 eV of the edge.", "The moments are held in their order, which a real crystal may have lost at 300 K. Another order, even of nearly the same energy, can halve or double a heavy mass.", "Values are capped at 50 mₑ. A heavier mass is only rough, and the interpolation's noise can make it far too light.", "These masses can depend strongly on the U, and with the same U two codes differed by a quarter in one of our tests. Real carriers in such a crystal may hop as small polarons, which are left out.", "The remaining notes are on the crystal's structure and ground state.", "In our tests on oxides, the gap in r²SCAN with a U missed measured ones by 0.5 eV on average, and was about as often too wide as too narrow.", "r²SCAN+U can choose the wrong magnetic order, or give one to a crystal that really has none."], "caution": "Some of these results are doubtful; see the notes after them.", "values": {"electron_mass_mₑ": 4.3, "electron_masses_by_direction_mₑ": {"at 19° from c": 3.6, "along b": 3.7, "at 19° from the normal to the bc plane": 6.4}, "electron_density_of_states_mass_mₑ": 4.9, "effective_density_of_conduction_states_at_300_K_per_cm3": 2.7e+20, "distance_to_the_next_conduction_band_of_its_spin_eV": 1.42, "hole_mass_mₑ": 2.6, "hole_masses_by_direction_mₑ": {"along b": 1.5, "at 13° from the normal to the ab plane": 2.0, "at 13° from a": "over 50"}, "hole_density_of_states_mass_mₑ": 5.3, "effective_density_of_valence_states_at_300_K_per_cm3": 3e+20, "distance_to_the_next_valence_band_of_its_spin_eV": 0.87}, "structure": {"cell": {"a": 5.093, "b": 9.041, "c": 5.077, "beta": 108.25}, "sites": [["Li", "2a", 0, 0, 0], ["Li", "2a", 0, 0.3109, 0], ["Li", "2a", 0, 0.6724, 0], ["Li", "2b", 0, 0.1564, 0.5], ["Fe", "2b", 0, 0.8258, 0.5], ["Sn", "2b", 0, 0.4958, 0.5], ["O", "4c", 0.2304, 0.83, 0.2795], ["O", "4c", 0.2298, 0.6612, 0.7389], ["O", "4c", 0.2472, 0.9759, 0.7393]], "relaxed_in": "r²SCAN+U (U = 2.5 eV on Fe)", "starting_structure": "a calculated one from the Open Quantum Materials Database"}, "ground_state": {"method": "r²SCAN+U", "program": "dft", "energy_above_hull_meV_per_atom": 25, "magnetic_order": "antiferromagnetic"}, "notes_on_the_results": {"notes": ["Holes: 1.50 mₑ along b, 2.05 at 13° from the normal to the ab plane and 84 at 13° from a, with a harmonic mean of 2.57. Their density-of-states mass, with all bands and valleys, is 5.27 mₑ. At the edge's own wavevector, the next band of its spin lies 1.02 eV lower. Among the states within 0.1 eV of the edge, that vertical distance falls to about 0.87 eV.", "The gap of these bands, 0.45 eV, is well under HSE06's, 1.52, but HSE06 can overstate the gaps of such compounds, so either may be the nearer.", "The real crystal may be a metal, without these band edges.", "The magnetic cell is twice as large as the crystal's primitive cell. That folds the bands, so the next band can be the same one, brought from another wavevector."], "on_the_method": {"known_error": "We have no test on magnets or on bands as narrow as its electrons', whose masses depend strongly on the functional and the U, and whose real carriers often hop as small polarons."}}, "run_times": {"this_property": ["r²SCAN+U single point with band energies, 6 runs (24 atoms, 192 k-points, spin-polarised): from 31 s (bands at 2 k-points) to 2.6 min (bands at 320 k-points) on 16 vCPUs (Intel Xeon), summing to 8.1 min.", "BoltzTraP2, band interpolation and Boltzmann transport (24 atoms, 4 bands, 537 irreducible k-points): 9 s on 4 vCPUs (AMD EPYC).", "Together these used 2.2 vCPU-hours."]}}